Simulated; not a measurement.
{"formula": "K2LiLaBr6", "space_group": "P2_1/c", "property": "spin–orbit splittings at the band edges", "method": {"name": "r²SCAN with spin–orbit coupling", "program": "dft", "known_error": "In our tests on 11 semiconductors with no atom heavier than tellurium, r²SCAN's split-off energies were typically 5% under the measured ones (in Carrier and Wei, arXiv:cond-mat/0403409), while its gaps are usually too narrow, and its spin splittings have had only one test against measurement (Sakano et al., arXiv:1205.3005)."}, "notes": ["The bands, and so the gap, were made self-consistent with spin–orbit coupling, with no atom moved.", "The crystal has an inversion, which with time reversal keeps every level twofold, so no band's spins are split.", "The remaining notes are on the crystal's structure and ground state.", "The gap of a halide in r²SCAN+rVV10 is typically 25 to 35% too narrow, by our tests."], "caution": "Some of these results are doubtful; see the notes after them.", "values": {"r²SCAN_gap_without_the_coupling_eV": 4.56, "r²SCAN_gap_with_the_coupling_eV": 4.34, "valence_top_at": "Γ", "conduction_bottom_at": "Γ", "valence_spin_splitting_meV": 0, "valence_spin_splitting_coefficient_α_eV_Å": 0, "conduction_spin_splitting_meV": 0, "conduction_spin_splitting_coefficient_α_eV_Å": 0}, "structure": {"cell": {"a": 7.432, "b": 7.95, "c": 12.992, "beta": 123.86}, "sites": [["K", "4e", 0.2165, 0.0837, 0.7465], ["Li", "2a", 0, 0, 0], ["La", "2d", 0.5, 0, 0.5], ["Br", "4e", 0.125, 0.2002, 0.4455], ["Br", "4e", 0.2534, 0.6876, 0.4478], ["Br", "4e", 0.3465, 0.0257, 0.2389]], "relaxed_in": "r²SCAN+rVV10", "starting_structure": "a calculated one from the Alexandria database"}, "ground_state": {"method": "r²SCAN+rVV10", "program": "dft", "energy_above_hull_meV_per_atom": 48, "magnetic_order": "none"}, "notes_on_the_results": {"notes": ["Without the coupling, the valence edge at Γ has three levels within 60 meV. With it, the second pair of levels there lies 49 meV lower than the first, and the third 142 meV lower. The closest fit to one threefold level has a split-off energy of 109 meV. That doesn't count as a value, since without the coupling another level lies only 31 meV beyond them, and may be among those pairs.", "Without the coupling, the conduction edge isn't a threefold level that lies clear of the other bands, so it gets no split-off energy."]}, "run_times": {"this_property": ["r²SCAN single point (20 atoms, 18 k-points): 16 s on 4 vCPUs (Intel Xeon).", "r²SCAN single point (20 atoms, 72 k-points): 10 s on 16 vCPUs (Intel Xeon).", "r²SCAN single point with band energies (20 atoms, 18 k-points, bands at 68 k-points): 30 s on 16 vCPUs (Intel Xeon).", "r²SCAN single point with band energies (20 atoms, 18 k-points, bands at 5 k-points): 22 s on 4 vCPUs (Intel Xeon).", "r²SCAN+SOC single point with band energies (20 atoms, 18 k-points, with a search for the band edges over many further k-points): 29 s on 16 vCPUs (Intel Xeon).", "Together these used 21 vCPU-minutes."]}}